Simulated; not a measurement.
{"formula": "PbVO3", "space_group": "P4mm", "property": "refractive index and optical absorption", "method": {"name": "r²SCAN+U by independent particles, moved to HSE06's gap, without excitons, local fields, phonons or spin–orbit coupling", "program": "dft", "known_error": "We have no test on magnets, and in our tests on 54 other crystals with direct gaps over 1.2 eV, it missed the refractive index measured below the gap by 3% on average."}, "notes": ["In a magnet one shift for all transitions is crude, and those within an ion's own shell, which colour many such crystals, are missing. If p, d or f levels of Pb form a band edge, spin–orbit coupling mixes them, which can brighten a weak or forbidden transition, though not one that parity forbids.", "Spin–orbit coupling, which is left out, narrows the band gap by an estimated 0.07 eV, and may move the onsets by as much.", "The onsets share the error of HSE06's gap. In our tests on seven magnetic oxides of Ti or V, HSE06's gap was 0.9 to 2.2 eV wider than the measured one.", "The remaining notes are on the crystal's structure and ground state.", "The measured crystal that matches it was made under high pressure, and may be only metastable at normal pressure.", "r²SCAN+U can choose the wrong magnetic order, or give one to a crystal that really has none.", "A U can give moments to a compound with one d electron that really has none, as it does the metal SrVO₃, and VO₂, whose ions really pair."], "values": {"refractive_index_at_long_wavelengths": 2.24, "electronic_permittivity": 5.02, "refractive_index_at_589_nm": 2.32, "refractive_index_at_589_nm_by_polarisation": {"across c": 2.26, "along c": 2.41}, "birefringence_at_long_wavelengths": 0.141, "birefringence_at_589_nm": 0.151, "abbe_number": 22, "onset_of_direct_absorption_at_1_per_μm_eV": 3.34, "onset_above_band_gap_eV": 0.15, "onset_of_direct_absorption_at_10_per_μm_eV": 3.6, "direct_absorption_at_589_nm_per_μm": 0, "efficiency_of_an_ideal_solar_cell_0.5_μm_thick_by_direct_absorption_percent": 1.8}, "structure": {"cell": {"a": 3.79, "c": 4.771}, "sites": [["Pb", "1a", 0, 0, 0], ["V", "1b", 0.5, 0.5, 0.4317], ["O", "1b", 0.5, 0.5, 0.7766], ["O", "2c", 0.5, 0, 0.3068]], "relaxed_in": "r²SCAN+U (U = 1 eV on V)", "starting_structure": "a measured one from the Crystallography Open Database"}, "ground_state": {"method": "r²SCAN+U", "program": "dft", "energy_above_hull_meV_per_atom": 15, "magnetic_order": "antiferromagnetic"}, "notes_on_the_results": {"notes": ["Every transition is moved up by 1.47 eV, which makes the least direct gap 3.33 eV, as in HSE06. The band gap in HSE06 is 3.19 eV, and without phonons nothing is absorbed between the two.", "The transition across r²SCAN+U's least direct gap is forbidden or nearly so: its Kane energy 2|p|²/m is under 0.01 eV. No transition at that point up to 3.0 eV higher has a mean Kane energy of 1 eV.", "The polarisations' onsets lie close together: their spread, from where one reaches 1 per μm to where all do, is 0.02 eV.", "Up to 10 eV, the mean ε₂, smoothed, has peaks of 1.2 at 3.6 eV, 2.6 at 4.9 eV, 10 at 8.1 eV and 7.4 at 9.7 eV.", "Sunlight (AM1.5G) offers 1.1 mA/cm² above the band gap of 3.19 eV, of which a film 500 nm thick on a mirror, with no reflection at its front, absorbs 0.7 by direct transitions. With only the radiative loss of a perfect absorber with that gap, a film's efficiency would be 1.8%."]}, "run_times": {"this_property": ["HSE06 single point with band energies (10 atoms, 75 k-points, bands at 7 k-points, spin-polarised): 54 s on 16 vCPUs (Intel Xeon).", "r²SCAN+U single point with independent-particle optics, 2 runs (10 atoms, 288 k-points, spin-polarised): 28 s (1 k-point for the optics, 25 empty bands) and 5.6 min (41 empty bands) on 4 vCPUs (AMD EPYC).", "Together these used 39 vCPU-minutes."]}}